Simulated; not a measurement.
{"material": "amorphous Sb₃₈Ge₂₀Te₂₃Se₁₉", "family": "infrared chalcogenide glasses", "design": {"base": "Sb", "second": "Se", "second_percent": 19, "third": "Ge", "third_percent": 20, "fourth": "Te", "fourth_percent": 23}, "nominal_atomic_percent": {"Ge": 20.0, "Sb": 38.0, "Se": 19.0, "Te": 23.0}, "method": "A learned potential (a NEP) cooled 6 melts of about 100 atoms (starting temperature 1200 K) at 0.7 to 2.1 K/ps, under 0.3 GPa, and another, PET-MAD, annealed them. r²SCAN+rVV10 then relaxed each glass's atoms and volume at 0 K. The melts were cooled under a load, which was chosen to bring six trial glasses near their measured densities. So fast a quench leaves more disorder than a real glass has, and the composition may really crystallise or unmix. The cells were relaxed in r²SCAN+rVV10 at one k-point, without spin, first by VASP and then more tightly by our DFT code, which moved a cell's atoms by up to 0.77 Å. The density, the neighbours, the spectrum and HSE06's levels are our DFT code's, of the cells as it left them. The moduli, the formation energy and any dielectric constant are VASP's, of the cells as VASP had left them. A cell counts as relaxed if no force is over 0.15 eV/Å. A learned potential proposes how the ions follow a strain or a field, and directions in which it slides are pinned. That can leave one cell's modulus a fifth too high. The moduli are Voigt's averages, an upper bound. Neighbours are counted within 0.4 Å of the sum of their covalent radii but not across four-membered rings, and their means are over the atoms. The mean bond length averages each kind of bond's median. The formation energy is from the elements' crystals and molecules, whose runs had their own cutoff and k-meshes, with no correction. The electrons' responses are plain r²SCAN's. The spectrum is our DFT code's, of independent electrons on a 2×2×2 mesh, with the empty bands raised by HSE06's shift. Tauc's line is fitted where α is 100,000 to 400,000 per cm. The index is at 1550 nm, from that spectrum alone. The index leaves out the defects' absorption, below the Tauc gap or under 0.25 eV in r²SCAN. A nearly gapless cell's index can be a fifth from the others'. In plain r²SCAN the mean gap of the cells is 0.43 eV at Γ, but 0.23 eV on the spectrum's mesh, so a gap at Γ can overstate a cell's band gap.", "check_against_measurements": {"summary": "Against measurements on chalcogenide films and glasses, this method's mean error, and its root-mean-square error in a change, were: density 3% low and 4% (32 cases, and 1 with no value); Young's modulus 14% low and 20% (32 cases); index 7% high and 11% (18 cases); dielectric constant κ 4% high and 24% (8 cases, and 2 with no value); Tauc gap 22% low and 29% (27 cases). Over amorphous materials of all sorts, they were 1% high and 2% for 50 bond lengths, and 1% high and 13% for 53 coordination numbers. Between like materials the Tauc gap did no better than predicting no change. There were too few cases to judge dielectric constant κ. No formation energy or thermal conductivity was compared. The check didn't have our DFT code's relaxation, spectra and levels, so the errors with those are untested.", "properties": {"density": {"bar": "met", "least_change_taken_as_resolved": "10%"}, "Young's modulus": {"bar": "missed, with an error in a change of 20%, against a bar of 13% and 44% for predicting no change", "least_change_taken_as_resolved": "22%"}, "refractive index": {"bar": "missed, with an error in a change of 11%, against a bar of 3.5% and 22% for predicting no change", "least_change_taken_as_resolved": "13%"}, "mean bond length": {"bar": "missed, with an error in a change of 2.7% among films, against a bar of 2% and 22% for predicting no change", "least_change_taken_as_resolved": "4%"}, "mean coordination number": {"bar": "missed, with an error in a change of 13% (15% among films), against a bar of 10% and 69% for predicting no change", "least_change_taken_as_resolved": "17%"}}, "failed": {"Tauc gap, between like materials": "an error in a change of 29%, against a bar of 9% and 24% for predicting no change"}}, "density_g_per_cm3": {"mean": 5.609, "standard_error": 0.016, "cells": 6}, "youngs_modulus_gpa": null, "refractive_index": {"mean": 4.765, "standard_error": 0.077, "cells": 6}, "static_dielectric_constant": {"mean": 32.933, "standard_error": 1.343, "cells": 2}, "tauc_gap_ev": {"mean": 0.496, "standard_error": 0.052, "cells": 6}, "mean_coordination": {"mean": 2.88, "standard_error": 0.021, "cells": 6}, "mean_bond_length_angstrom": {"mean": 2.724, "standard_error": 0.005, "cells": 6}, "formation_energy_ev_per_atom": {"mean": 0.0, "standard_error": 0.002, "cells": 6}, "reuss_lower_bound_on_youngs_modulus_gpa": null, "neighbours": {"Ge": {"Ge": {"number": 0.517, "median_distance_angstrom": 2.493}, "Sb": {"number": 0.95, "median_distance_angstrom": 2.706}, "Se": {"number": 1.05, "median_distance_angstrom": 2.453}, "Te": {"number": 1.108, "median_distance_angstrom": 2.684}}, "Sb": {"Ge": {"number": 0.5, "median_distance_angstrom": 2.706}, "Sb": {"number": 1.421, "median_distance_angstrom": 2.923}, "Se": {"number": 0.531, "median_distance_angstrom": 2.642}, "Te": {"number": 0.772, "median_distance_angstrom": 2.874}}, "Se": {"Ge": {"number": 1.105, "median_distance_angstrom": 2.453}, "Sb": {"number": 1.061, "median_distance_angstrom": 2.642}}, "Te": {"Ge": {"number": 0.964, "median_distance_angstrom": 2.684}, "Sb": {"number": 1.275, "median_distance_angstrom": 2.874}}}, "spectrum": {"note": "Near and below the gap it includes the defect states that so fast a quench leaves. There one cell's transition can dominate, and so coarse a mesh can exaggerate it. Points that those lowest transitions dominate are left out.", "photon_energy_ev": [1.0, 1.5, 2.0, 2.5, 3.0, 3.5], "epsilon_2": [8.801, 13.585, 16.599, 18.153, 17.852, 16.464]}, "each_cells_hse06_gap_between_levels_at_gamma_ev": [0.498, 0.719, 0.804, 0.691, 0.402, 0.493], "hse06_shift_of_the_spectrum_ev": 0.244, "each_cells_refractive_index": [4.689, 4.816, 4.656, 4.89, 4.51, 5.061], "notes_on_the_results": {"why_null": "Values of youngs_modulus_gpa and reuss_lower_bound_on_youngs_modulus_gpa that aren't known to be sound are left out.", "remarks": ["1 of the 6 melts showed Bragg peaks at first, and ended amorphous only when cooled again, faster.", "Cell 1 gave no response to a field. As VASP had left it, its electrons didn't converge along every axis, and its response is left out.", "Cell 2 gave no response to a field. The electrons didn't reach self-consistency.", "HSE06's highest filled and lowest empty levels at Γ may be a defect's.", "HSE06's shift is how much further apart it puts the six levels on each side of the gap, on average, than r²SCAN does.", "Tauc's line is fitted to the cells' mean r²SCAN spectrum of independent electrons, raised by HSE06's shift, where α is 100,000 to 400,000 cm⁻¹.", "The cells that have a spectrum have a mean density of 5.609 g/cm³.", "These cells' mean spectrum absorbs at the index's wavelength (α is about 60,000 cm⁻¹), so that figure is the real part."]}, "run_times": ["melt and quench on a learned NEP in LAMMPS, and an anneal on PET-MAD-S 1.6, 6 runs (100 atoms): 840 to 1,222 s each on 4 vCPUs (AMD EPYC, Intel Xeon).", "r²SCAN+rVV10 relaxation in our DFT code, 6 runs (100 atoms): 94 to 152 s each on 8 vCPUs (AMD EPYC).", "r²SCAN optical spectrum and HSE06 levels in our DFT code, 6 runs (100 atoms): 119 to 159 s each on 16 vCPUs (AMD EPYC)."]}